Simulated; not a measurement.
{"formula": "SrZr(PO4)2", "space_group": "P-1", "property": "point defect", "of": {"defect": "interstitial Zr"}, "method": {"name": "r²SCAN supercell at one k-point, searched from several starting structures in PBEsol, corrected for its size, and set against HSE06's band edges", "program": "VASP 6.6.1, with our DFT code for the band edges and the permittivity, our DFT code for the search for higher spins, and pydefect 0.10.1 for the correction"}, "notes": ["Charges from +4 to −2 were calculated, in a supercell of 96 atoms whose images lie 10.8 Å apart. There, at one mean-value k-point, away from Γ, VASP relaxed 18 defect structures with PBEsol, and then, with r²SCAN, the best at each charge that the defect held. A relaxation stops, often at its first step in the second functional, once it is predicted to gain under 4 meV more in the first or 8 meV in the second, and that gain is counted. One that runs out of steps may have up to 50 meV left. The size correction (after Kumagai and Oba) uses a static permittivity of 8.6 to 11.8 by axis.", "The remaining notes are on the crystal's structure and ground state.", "The gap in r²SCAN is typically 20 to 30% too narrow, by our tests."], "caution": "Some of these results are doubtful; see the notes after them.", "values": {"host_band_gap_eV": 6.1, "stable_charges": null, "transition_levels": [{"charges": "+4/+3", "above_valence_band_eV": 3.08, "below_conduction_band_eV": 3.02}, {"charges": "+3/+2", "above_valence_band_eV": 3.79, "below_conduction_band_eV": 2.31}, {"charges": "+2/+1", "above_valence_band_eV": 4.17, "below_conduction_band_eV": 1.92}, {"charges": "+1/0", "above_valence_band_eV": null, "below_conduction_band_eV": null}, {"charges": "0/-1", "above_valence_band_eV": null, "below_conduction_band_eV": null}, {"charges": "-1/-2", "above_valence_band_eV": 6.04, "below_conduction_band_eV": 0.05}], "formation_energy_with_fermi_level_at_valence_band_top_eV": {"+4": -8.88, "+3": -5.8, "+2": -2.02, "+1": 2.15, "0": null, "-1": 12.89, "-2": 18.94}, "formation_energy_with_fermi_level_in_mid_gap_eV": 3.31, "growth_for_these_energies": {"favours_the_defect": "most", "chemical_potentials_from_elements_at_0_K_eV": {"Zr": -4.11}, "in_equilibrium_with": ["elemental P", "solid Sr₃(PO₄)₂ from the Materials Project", "solid SrZr₄(PO₄)₆ from the Materials Project", "solid ZrO₂ from the Materials Project"]}, "opposite_growth": {"chemical_potentials_from_elements_at_0_K_eV": {"Zr": -9.18}, "in_equilibrium_with": ["O₂ gas at 1000 K and 1 bar", "solid Sr₃(PO₄)₂ from the Materials Project", "solid SrZr₄(PO₄)₆ from the Materials Project", "solid Sr₂P₂O₇ from the Materials Project"], "adds_to_formation_energy_eV": 5.07}, "unpaired_electrons": {"+4": 0, "+3": 1, "+2": 0, "+1": 1, "0": null, "-1": 1, "-2": null}, "capture_of_a_carrier": {"charge_before": 3, "captures": "hole", "zero_phonon_line_eV": 3.07, "relaxation_energy_eV": 1.27, "mean_phonon_energy_meV": 69, "huang_rhys_factor": 18.3, "classical_barrier_to_nonradiative_capture_eV": 0.64, "emission_peak_if_radiative_eV": 1.8, "emission_width_at_300_K_eV": 0.75}}, "structure": {"cell": {"a": 5.143, "b": 7.753, "c": 7.911, "alpha": 92.6, "beta": 95.97, "gamma": 90.35}, "sites": [["Sr", "2i", 0.1988, 0.0241, 0.2705], ["Zr", "2i", 0.1614, 0.5268, 0.2224], ["P", "2i", 0.2847, 0.2492, 0.872], ["P", "2i", 0.2995, 0.7098, 0.6251], ["O", "2i", 0.0617, 0.6858, 0.7281], ["O", "2i", 0.0878, 0.2574, 0.7091], ["O", "2i", 0.192, 0.4175, 0.9663], ["O", "2i", 0.2387, 0.0872, 0.961], ["O", "2i", 0.2697, 0.5803, 0.4732], ["O", "2i", 0.3105, 0.8971, 0.5778], ["O", "2i", 0.4301, 0.7266, 0.1679], ["O", "2i", 0.4518, 0.3335, 0.2594]], "relaxed_in": "r²SCAN", "starting_structure": "a calculated one from the Materials Project"}, "ground_state": {"method": "r²SCAN", "program": "our DFT code", "energy_above_hull_meV_per_atom": 5, "magnetic_order": "none"}, "notes_on_the_results": {"notes": ["Aligned by the mean electrostatic potential, HSE06's valence-band top lies 0.82 eV below r²SCAN's, and its conduction-band bottom 0.43 eV above r²SCAN's, whose gap is 4.85 eV with the supercell's settings. Unless it is said below, a deep level stays put while those edges move, so its depth changes by that edge's shift.", "At a charge of +4, it has 6 O at 1.96 to 2.22 Å, and 2 O atoms have moved 0.7 Å towards it. At a charge of +3, with one unpaired electron and 78% of the atoms' spin on one Zr, it has 7 O at 2.06 to 2.50 Å. At a charge of +2, it has 6 O at 2.02 to 2.24 Å, and one P atom has moved 1.4 Å off its site. At a charge of +1, with one unpaired electron and 88% of the atoms' spin on two Zr, it has 6 O at 2.07 to 2.25 Å, and one P atom has moved 1.4 Å off its site. At a charge of −1, with one unpaired electron and 71% of the atoms' spin on two Zr, it has 5 O at 2.15 to 2.55 Å.", "These energies put the crystal 5 meV per atom above its competing phases of other formulas, which is within the functional's error, so it is taken as level with them, which narrows the chemical potentials' range or fixes them. From its element at 0 K, whatever else that would form, it costs 4.11 eV less.", "Where a closed shell's last filled and first empty orbitals lay close in energy and were at least partly localised, our DFT code relaxed it in r²SCAN both without spin and as a triplet. For the charge of 0, where they lay 0.85 eV apart, the triplet lies 0.07 eV higher than the closed shell. So the spin at 0 is unsure in r²SCAN. For the charge of −2, where they lay 0.38 eV apart, the triplet puts an electron into the conduction band, and so isn't counted as a state of the defect; its total energy is 0.06 eV higher than the closed shell's. With the true, wider gap the defect might hold such a triplet, so the spin at −2 is unsure in r²SCAN. No state with opposed spins and no net moment was sought.", "At a charge of +3 the defect can capture a hole from the valence-band top, which frees 3.07 eV. The atoms then move, by 3.3 amu^½ Å in mass-weighted distance, and give 1.27 eV to phonons, so the emission peaks at 1.80 eV. Of that relaxation, 0.49 eV is the correction for the cell's size, mostly for the ions' polarisation beyond it. The motion and its forces are only those within the cell. By the forces that set off that motion, the phonons' mean energy is 69 meV, and so the Huang–Rhys factor is 18. That makes the band 0.70 eV wide at half its height in the cold, and 0.75 eV at 300 K. The two states' parabolas cross 0.64 eV up, which is the classical barrier to capture without light. Any error in HSE06's gap passes into these energies. Stiff modes rule the phonons' mean energy, so the Huang–Rhys factor is a lower bound. This isn't the light of a transition within Zr's own d or f shells, which wasn't calculated. The hole is taken from its band's edge, though by this method it first traps itself in this crystal, by 1.15 eV, which would lower the zero-phonon line by as much. In our tests in GaN, this method's emission peaks were 0.15 to 0.9 eV too low.", "Where Zr has a partly filled d or f shell, its levels are less sure, since r²SCAN misplaces such a shell. That near the conduction-band bottom, and at so high a charge, (−1/−2) may not lie in the gap at all, given the error of the correction for the cell's size.", "The closed shell at a charge of 0 came out unstable beside a stable open one, from whose structure it wasn't started. So a lower form or spin of it may have been missed, and its energy and levels aren't settled.", "These numbers aren't settled, and are only for information. The charges that came out stable are +4, +3, +2, +1, −1 and −2. With the Fermi level at the valence-band top, the formation energy came out at 7.68 eV at a charge of 0. Counted from the valence-band top, the runs put the level (+1/−1) at 5.37 eV.", "O₂ is taken as no richer than at 1000 K and 1 bar, and all else is at 0 K. With the Fermi level less than 2.22 eV above the valence-band top its energy is below zero, so it would form until it had pushed the Fermi level back.", "The size correction reaches 3.7 eV, so the energy at a charge of +4 and +3 is less sure. The level (−1/−2) lies inside r²SCAN's own conduction band, and would leave the gap if it moved with that edge to HSE06's. By this method, the last electron at a charge of −2 is bound hardly more deeply, if at all, than one that traps itself in the perfect crystal, which gains 0.94 eV with its self-interaction avoided. So it may belong or pass to the host, and that charge may not be stable. Its structure at a charge of 0 and −2 isn't described here, and may differ by bonds that are broken or made. Each charge's spin was chosen at a k-point that splits degenerate levels, and in PBEsol unless another came close there or a triplet was run as above, so a higher one may be the true one. Only its likeliest places were calculated, so a lower one may have been missed. Only the nearest neighbours are listed, so longer bonds may be left out. HSE06 often makes so wide a gap too narrow, by a few tenths of an eV or, in the widest, by over 2 eV, so levels may lie further from one edge or both than is given, and one just inside the true gap may be missed. The edges' error also passes into the formation energies of charged states, and of those with a shallow or localised carrier."], "on_the_method": {"known_error": "This sort of defect wasn't checked systematically, but donors' levels deeper than 0.1 eV were 0.4 eV from measured ones on average, and anion vacancies' 0.6 eV; formation energies were 0.5 eV off for Schottky and Frenkel pairs, nearly all in halides, and a like calculation of neutral oxygen vacancies was 0.8 eV off."}}, "run_times": {"this_property": ["Our DFT code, r²SCAN single point (24 atoms, 36 k-points): 18 s on 4 vCPUs (Intel Xeon).", "Our DFT code, HSE06 single point with band energies (24 atoms, 16 k-points, bands at 2 k-points): 95 s on 16 vCPUs (AMD EPYC).", "Our DFT code, r²SCAN single point with band energies (24 atoms, 64 k-points, bands at 4 k-points): 11 s on 16 vCPUs (AMD EPYC).", "Our DFT code, r²SCAN DFPT Γ-point phonons, permittivity and Born charges with their ground state (24 atoms, 36 k-points, further k-points of its own for the field's response): 63 s on 16 vCPUs (AMD EPYC).", "pydefect, finite-size charge corrections, 25 runs: 2 to 5 s each on 4 vCPUs (AMD EPYC), summing to 69 s.", "Our DFT code, r²SCAN relaxation of a supercell's atoms, to compare its spins, 4 runs (97 atoms, 1 k-point): from 3.5 min (3 steps) to 65 min (spin-polarised, 13 steps) on 4 vCPUs (Intel Xeon), summing to 88 min.", "Its runs, timed or not, include those on the perfect crystal, and any on an element, but not those behind its hull of competing phases."]}}